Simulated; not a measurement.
{"defect": "interstitial H", "place": "1.7 Å from the electrode's outer plane at interface 1", "stack": "monoclinic HfO₂(010) between Pt(111) electrodes", "series": ["Interstitial H, in a stack of monoclinic HfO₂(010) between Pt(111) electrodes, by its depth", "Interstitials at interface 1, in a stack of monoclinic HfO₂(010) between Pt(111) electrodes, by the element", "Interstitial H at the interface, for monoclinic HfO₂ between electrodes, by the electrode"], "model": "The clean cell has 248 atoms and an area of 107 Å², with sides of 11.0 and 10.2 Å. It repeats the electrode and the oxide with no vacuum, so it's a shorted capacitor with two interfaces, whose outer planes of metal are 21.2 Å apart. The electrode is 5 atomic planes of fcc Pt(111). It's strained by +2.0% and −2.7% in the plane, to fit the oxide, which has r²SCAN's lattice. The oxide has its exact formula, with no further oxygen for the electrode. From interface 1 to 2, its planes of 8 cations have 8, 16, 16, 16, 16, 16, 16 and 8 O atoms before, between and after them. The learned potential PET-MAD annealed its faces from 2200 K, with springs that kept the electrode whole and the layers from mixing. r²SCAN took the lowest of 3 such stacks, tried 28 local disturbances on it (none of the last round lowered it by over 0.06 eV), and relaxed its atoms and period. It is one model, and a real interface has many structures.", "method": "Plane-wave PAW DFT, with waves that fade out about a cutoff of 510 eV and end at 561, a shifted 2×2×1 k-mesh and 0.2 eV of Gaussian smearing, extrapolated to none. The meta-GGA r²SCAN relaxed all the atoms. The screened hybrid HSE06, the meta-GGA LAK and the GGA PBEsol are single points on its structures. Each functional's last run had a search for lower electronic states, and a free spin unless a note says otherwise. A hybrid gives the oxide the widest gap of these, and is the least suited to the metal. The learned potential PET-MAD tried it in 14 voids of this region, and relaxed 25 more starts around the best. r²SCAN relaxed 5 of the resulting forms. Before r²SCAN's lowest form was chosen, another learned potential relaxed 64 distortions of the best so far, and r²SCAN relaxed 3 of the new forms that it gave. The lattice is the clean stack's. Every formation energy includes r²SCAN's step to a 4×4×1 mesh, which is +0.03 eV. The oxide's band edges are its bulk's in the same functional, lined up by the potential at its inner atoms. The cell is neutral, so any charge on the defect comes from the electrodes, whose Fermi level sets it. Every value is for this cell's 9.4 × 10¹³ defects per cm², with no correction to a lone defect. Inside the oxide that density favours smaller charges, lowers a positive defect's levels and raises a negative one's. No value has vibrations or temperature.", "known_errors": "Against 10 measured barriers for electrons, in stacks with stoichiometric interfaces, HSE06 was 1.34 eV off on average (42% of their size), mostly too low. That failed our check, as it did no better between like cases than predicting no change. Against 8 measured barriers for electrons, in stacks with oxidised interfaces, HSE06 was 0.80 eV off on average (25% of their size), mostly too low. That failed our check, as it did no better between like cases than predicting no change. A defect's shift of the barrier had the measured sign in 9 of 9 cases in HSE06, as a median over sites, though 7 of those medians were under 0.1 eV. No formation energy or size of a shift was checked. Where this model's barriers differ from a real gate's, a defect inside the oxide can take another charge there, and its energy differs by about its charge times that. In r²SCAN, doubling the cell's area (at one k-point) lowered the formation energies of charged defects inside the oxide by 0.07 to 0.21 eV in HfO₂ (four cases, averaging 3.5% of their mean size) and by 0.4 to 0.5 eV in SiO₂ (three, 23%). It moved two in amorphous Al₂O₃ by −0.1 and +0.7 eV, the second of which had rebuilt the small cell's glass, and two at an interface by up to 0.06 eV. A harder search, from other random starts, agreed within 0.02 eV in 22 of 23 sampled cases, and lowered one O vacancy in a glass by 1.4 eV (23%). Both used only PET-MAD. Further starts from another learned potential lowered 5 of 50 cases by over 0.1 eV, by a median of 0.4 eV (19%) and up to 4.8, and the method says whether this case had those. No search annealed, so a lower form can still be missed, above all in a glass.", "notes": ["With a free spin HSE06 makes a false magnet of this electrode (0.34 μB on its average atom), so its values here have no spin.", "With a free spin LAK makes a false magnet of this electrode (0.29 μB on its average atom), so its values here have no spin."], "conventions": "A formation energy exchanges atoms with H₂ molecules. Edges and peaks count from the Fermi level, and the near atoms' places from the defect, with z rising through the oxide from interface 1 to 2. The barrier runs from the Fermi level to the oxide's conduction edge. The bands' shift fades towards a far electrode because the two are shorted. The barrier's shift follows that of the bands back to the nearer interface, and a positive one raises the electrode's effective work function. A peak is one in the density of Kohn–Sham states on the oxide's atoms near the defect, between −5 and +2.8 eV, and isn't a charge transition level. An orbital of both spins that lay wholly on those atoms would count as two states.", "formation_energy_eV": {"HSE06": -0.36, "LAK": -0.14, "r²SCAN": -0.3, "PBEsol": -0.4}, "electron_barrier_of_the_clean_interface_eV": {"HSE06": 2.74, "LAK": 2.38, "r²SCAN": 2.26, "PBEsol": 1.93}, "shift_of_that_barrier_eV": {"HSE06": -0.05, "LAK": -0.04, "r²SCAN": -0.04, "PBEsol": -0.04}, "agreement_of_the_functionals": {"formation_energy": "the same sign in all, with a spread of 0.26 eV, or 87% of its mean size", "shift_of_the_barrier": "the same sign in all, with a spread of 0.01 eV"}, "relaxed_structure": {"r²SCAN": {"bonds_angstrom": {"H249": {"Pt76": 1.59, "Hf93": 2.25, "Hf90": 2.39}}, "largest_move_of_a_host_atom_angstrom": {"within 5 Å": 0.2, "beyond": 0.04}, "near_atoms_angstrom": {"H249": [0.0, 0.0, 0.0], "Pt76": [-0.09, 0.11, -1.58], "Hf93": [-1.24, 1.34, 1.32], "Hf90": [0.08, -2.16, 1.01], "O97": [0.8, 1.27, 1.92], "O105": [-0.59, -0.78, 2.41], "O83": [2.69, -0.01, 0.26], "O81": [-2.76, 0.55, 0.16], "O86": [-1.96, -2.11, 0.45], "Pt79": [1.16, -2.39, -1.43], "Pt80": [2.61, -0.02, -1.77], "Hf89": [2.43, 1.86, 0.83], "Pt75": [-1.6, -2.38, -1.63], "Pt77": [1.5, 2.58, -1.51], "Pt72": [-2.82, 0.15, -1.8], "Pt73": [-1.21, 2.71, -1.58], "O104": [1.77, -1.93, 2.25]}}}, "other_minima_without_the_electronic_search": {"r²SCAN": [{"eV_higher": 0.04, "bonded_to": "two Pt"}, {"eV_higher": 0.26, "bonded_to": "two Pt and one Hf"}, {"eV_higher": 0.48, "bonded_to": "three Pt"}, {"eV_higher": 0.56, "bonded_to": "four Pt"}]}, "electrons": {"HSE06": {"oxide_edges_nearest_the_defect_in_the_clean_stack_eV": {"valence": -2.94, "conduction": 2.74}, "those_edges_as_the_layer_of_defects_shifts_them_eV": {"valence": -2.97, "conduction": 2.71}, "peaks_that_it_adds_in_that_gap": "none found", "bader_electrons_gained_by_the_electrode": -0.25, "bader_charges": {"H249": -0.26, "Pt76": -0.04, "Hf93": 2.7, "Hf90": 2.59}, "their_changes_from_the_clean_stack": {"Pt76": 0.31, "Hf93": 0.02, "Hf90": 0.01}, "shift_of_the_oxide's_bands_eV_by_distance_from_that_interface": {"5 Å": -0.03, "8 Å": -0.03, "11 Å": -0.03, "14 Å": -0.02, "17 Å": -0.01}}, "LAK": {"oxide_edges_nearest_the_defect_in_the_clean_stack_eV": {"valence": -2.42, "conduction": 2.38}, "those_edges_as_the_layer_of_defects_shifts_them_eV": {"valence": -2.45, "conduction": 2.35}, "peaks_that_it_adds_in_that_gap": "none found", "bader_electrons_gained_by_the_electrode": -0.29, "bader_charges": {"H249": -0.3, "Pt76": -0.01, "Hf93": 2.7, "Hf90": 2.59}, "their_changes_from_the_clean_stack": {"Pt76": 0.32, "Hf93": 0.02, "Hf90": 0.01}, "shift_of_the_oxide's_bands_eV_by_distance_from_that_interface": {"5 Å": -0.03, "8 Å": -0.03, "11 Å": -0.02, "14 Å": -0.01, "17 Å": -0.01}}, "r²SCAN": {"oxide_edges_nearest_the_defect_in_the_clean_stack_eV": {"valence": -2.32, "conduction": 2.26}, "those_edges_as_the_layer_of_defects_shifts_them_eV": {"valence": -2.35, "conduction": 2.23}, "peaks_that_it_adds_in_that_gap": "none found", "bader_electrons_gained_by_the_electrode": -0.26, "bader_charges": {"H249": -0.28, "Pt76": -0.04, "Hf93": 2.65, "Hf90": 2.54}, "their_changes_from_the_clean_stack": {"Pt76": 0.31, "Hf93": 0.02, "Hf90": 0.01}, "spin_on_the_near_atoms_muB": 0.0, "shift_of_the_oxide's_bands_eV_by_distance_from_that_interface": {"5 Å": -0.03, "8 Å": -0.03, "11 Å": -0.02, "14 Å": -0.01, "17 Å": 0.0}}, "PBEsol": {"oxide_edges_nearest_the_defect_in_the_clean_stack_eV": {"valence": -2.05, "conduction": 1.93}, "those_edges_as_the_layer_of_defects_shifts_them_eV": {"valence": -2.08, "conduction": 1.9}, "peaks_that_it_adds_in_that_gap": "none found", "bader_electrons_gained_by_the_electrode": -0.22, "bader_charges": {"H249": -0.23, "Pt76": -0.07, "Hf93": 2.53, "Hf90": 2.42}, "their_changes_from_the_clean_stack": {"Pt76": 0.26, "Hf93": 0.02, "Hf90": 0.01}, "spin_on_the_near_atoms_muB": 0.0, "shift_of_the_oxide's_bands_eV_by_distance_from_that_interface": {"5 Å": -0.03, "8 Å": -0.03, "11 Å": -0.02, "14 Å": -0.01, "17 Å": 0.0}}}, "run_times": ["survey of an interstitial's places with the learned potential PET-MAD (249 atoms): 86 s on 16 vCPUs (AMD EPYC).", "search of the defect's forms with the learned potential PET-MAD (249 atoms): 205 s on 16 vCPUs (AMD EPYC).", "relaxation with r²SCAN, 9 runs (248 to 249 atoms): 144 to 620 s each on 16 vCPUs (AMD EPYC).", "single point with r²SCAN, 4 runs (248 to 249 atoms): 303 to 1,015 s each on 32 vCPUs (AMD EPYC).", "relaxations with a learned potential, and not DFT (249 atoms): 10 s on one shared H100.", "single point with HSE06, 3 runs (248 to 249 atoms): 98 to 614 s each on one H200.", "single point with LAK (248 atoms): 2,996 s on 32 vCPUs (AMD EPYC).", "single point with LAK, 2 runs (248 to 249 atoms): 590 to 733 s each on 16 vCPUs (AMD EPYC).", "single point with PBEsol, 2 runs (248 to 249 atoms): 451 to 620 s each on 32 vCPUs (AMD EPYC)."]}